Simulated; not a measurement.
{"formula": "Cu2InAlS4", "space_group": "I-4", "property": "point defect", "of": {"defect": "Al on In's site"}, "method": {"name": "DD-RSH-CAM supercell at one k-point, with the atoms held where r²SCAN left them after a search in PBEsol, and corrected for its size", "program": "VASP 6.6.1, with our DFT code for the band gap and the permittivities, and pydefect 0.10.1 for the correction"}, "notes": ["Charges from +2 to −2 were calculated, in a supercell of 48 atoms whose images lie 10.1 Å apart. There, at one mean-value k-point, away from Γ, VASP relaxed 15 defect structures with PBEsol, and then, with r²SCAN, the best at each charge that the defect held. A relaxation stops, often at its first step in the second functional, once it is predicted to gain under 4 meV more in the first or 8 meV in the second, and that gain is counted. One that runs out of steps may have up to 50 meV left. The size correction (after Kumagai and Oba) uses a static permittivity of 9.2 to 9.7 by axis.", "An electron that might trap itself beside it wasn't sought. Only the nearest neighbours are listed, so longer bonds may be left out.", "The remaining notes are on the crystal's structure and ground state.", "r²SCAN puts Cu's and Ag's filled d levels too high, so such a compound's gap is typically 0.6 to 1.1 eV too narrow, and can close."], "values": {"host_band_gap_eV": 2.72, "stable_charges": [0], "transition_levels": []}, "structure": {"cell": {"a": 5.406, "c": 10.805}, "sites": [["Cu", "2a", 0, 0, 0], ["Cu", "2c", 0, 0.5, 0.25], ["In", "2b", 0, 0, 0.5], ["Al", "2d", 0, 0.5, 0.75], ["S", "8g", 0.2319, 0.2399, 0.8674]], "relaxed_in": "r²SCAN", "starting_structure": "a calculated one from the Materials Project"}, "ground_state": {"method": "r²SCAN", "program": "our DFT code", "energy_above_hull_meV_per_atom": 5, "magnetic_order": "none"}, "notes_on_the_results": {"notes": ["VASP then ran DD-RSH-CAM on two of the defect's structures and on the perfect cell, with the atoms held. Those are the states that were stable in r²SCAN or might become so, and the hybrid hasn't tested any other charge. The valence-band top is the perfect cell's highest level, moved by r²SCAN's step from its k-point to the true top, and the gap of 2.7 eV is DD-RSH-CAM's by our DFT code. DD-RSH-CAM's share of exact exchange falls from 100% at short range to 14% at long range, which is the inverse of the crystal's electronic permittivity, and is half way between at 0.4 Å. In our tests DD-RSH-CAM gives Cu₂O its measured gap, but makes those of CuCl, CuBr and CuI 0.5 to 0.8 eV too wide.", "The defect is neutral at every Fermi level, with no level found in the gap. No positive state was found to be stable in the gap. No negative state was found to be stable in the gap.", "Counting from the valence-band top, the study from r²SCAN's energies, in HSE06's gap of 2.1 eV, has no level in the gap.", "At a charge of 0, it has 4 S at 2.28 Å, where In had 4 S at 2.48 Å."], "on_the_method": {"known_error": "This sort of defect wasn't checked systematically, but donors' levels deeper than 0.1 eV were 0.4 eV from measured ones on average, and anion vacancies' 0.2 eV."}}, "run_times": {"this_property": ["Our DFT code, r²SCAN DFPT permittivity and Born charges with their ground state (8 atoms, 128 k-points, further k-points of its own for the field's response): 34 s on 16 vCPUs (AMD EPYC).", "Our DFT code, RPA@r²SCAN dielectric matrix at one q-point with its ground state (8 atoms, 4 k-points, 659 empty bands, 150 eV screening cutoff): 13 s on 16 vCPUs (AMD EPYC).", "Our DFT code, DD-RSH-CAM single point (8 atoms, 5×5×5 k-mesh): 54 s on 16 vCPUs (AMD EPYC).", "Our DFT code, r²SCAN single point (8 atoms, 75 k-points): 6 s on 4 vCPUs (Intel Xeon 6975P-C).", "Our DFT code, HSE06 single point (8 atoms, 5×5×5 k-mesh): 42 s on 16 vCPUs (AMD EPYC).", "Our DFT code, r²SCAN single point with band energies (8 atoms, 128 k-points, bands at 4 k-points): 8 s on 4 vCPUs (AMD EPYC).", "Our DFT code, r²SCAN DFPT Γ-point phonons, permittivity and Born charges with their ground state (8 atoms, 128 k-points, further k-points of its own for the field's response): 32 s on 16 vCPUs (AMD EPYC 9R45).", "pydefect, finite-size charge corrections, 14 runs: 2 to 3 s each on 4 vCPUs, summing to 36 s.", "Its runs, timed or not, include those on the perfect crystal, and the semilocal search for the defect's structures."]}}